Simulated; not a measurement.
{"formula": "Ag2VO3F", "space_group": "P2_1/c", "property": "orbital make-up of the electronic states", "method": {"name": "r²SCAN, with Löwdin's projections of the states", "program": "our DFT code", "known_error": "In our tests on 61 crystals, our DFT code and VASP agreed within 0.05 eV on a centre and 1 point on a share nine times in ten, but another choice of orbitals often changes a share by 10 to 60% of itself, and typically moves a centre by 0.1 eV, or by 0.3 for an early metal's d and 0.7 for a metal's p."}, "notes": ["Our DFT code projects the states on free atoms' orbitals, made orthogonal by Löwdin's method, and our own script averages over energy, so counts and shares are approximate.", "A shell's centre is the mean energy of the middle 80% of its filled states, over all its element's atoms, and its marks are the means around their 10% and 90% points. Its count includes its share of the bonds, so a formally empty shell has one too.", "What a shell has below the lowest energy that is counted, as in the 2s bands of N, O and F, is left out, so its count can be short.", "Energies are from the valence-band top, and states are counted down to −12 eV. A shell may have gaps between its marks, so its centre is a mean and needn't be a level. Weight in a distant band can pull a mark far out, and the centre too.", "The shares of the highest filled and the lowest empty state are means over any states that are degenerate with them. Those within 0.3 eV can differ, since a flatter band nearby can outweigh that state.", "The rest of the states lies in shells that aren't named, such as most elements' outer s, or in no orbital, as between the atoms. Most metals' empty p shells aren't projected on, so their neighbours' counts and shares take in part of that weight.", "The remaining notes are on the crystal's structure and ground state.", "r²SCAN puts Cu's and Ag's filled d levels too high, so such a compound's gap is typically 0.8 to 1.5 eV too narrow, and can close."], "values": {"filled_shells": {"Ag 4d": {"electrons_per_atom": 9.9, "centre_eV": -1.7, "lower_mark_eV": -3.8, "upper_mark_eV": -0.6}, "V 3d": {"electrons_per_atom": 2.9, "centre_eV": -4.24, "lower_mark_eV": -5.5, "upper_mark_eV": -1.0}, "O 2p": {"electrons_per_atom": 4.8, "centre_eV": -3.62, "lower_mark_eV": -5.4, "upper_mark_eV": -1.0}, "F 2p": {"electrons_per_atom": 5.7, "centre_eV": -3.93, "lower_mark_eV": -5.4, "upper_mark_eV": -1.6}}, "shares_within_0.3_eV_of_the_valence_band_top_percent": {"Ag 4d": 56, "O 2p": 35, "V 3d": 3, "F 2p": 3, "the rest": 2}, "shares_within_0.3_eV_of_the_conduction_band_bottom_percent": {"V 3d": 70, "O 2p": 17, "Ag 4d": 2, "F 2p": 2, "the rest": 10}, "shares_of_the_highest_filled_state_percent": {"Ag 4d": 53, "O 2p": 42, "V 3d": 2, "F 2p": 2, "the rest": 2}, "shares_of_the_lowest_empty_state_percent": {"V 3d": 73, "O 2p": 16, "Ag 4d": 1, "F 2p": 1, "the rest": 10}}, "structure": {"cell": {"a": 5.614, "b": 10.415, "c": 13.689, "beta": 114.56}, "sites": [["Ag", "4e", 0.0808, 0.2456, 0.2741], ["Ag", "4e", 0.1647, 0.5259, 0.4092], ["Ag", "4e", 0.1768, 0.5486, 0.9343], ["Ag", "4e", 0.2622, 0.6991, 0.5859], ["V", "4e", 0.3878, 0.235, 0.0858], ["V", "4e", 0.4321, 0.5167, 0.2144], ["O", "4e", 0.1743, 0.1705, 0.9676], ["O", "4e", 0.1564, 0.6027, 0.1653], ["O", "4e", 0.3008, 0.107, 0.5948], ["O", "4e", 0.298, 0.7238, 0.4037], ["O", "4e", 0.3586, 0.1496, 0.1895], ["O", "4e", 0.3916, 0.0785, 0.8052], ["F", "4e", 0.2125, 0.5606, 0.7539], ["F", "4e", 0.4571, 0.1115, 0.3958]], "relaxed_in": "r²SCAN", "starting_structure": "a measured one from the Crystallography Open Database"}, "ground_state": {"method": "r²SCAN", "program": "our DFT code", "energy_above_hull_meV_per_atom": 0, "magnetic_order": "none"}, "run_times": {"this_property": ["Our DFT code, r²SCAN single point with density of states (56 atoms, 45 k-points, 300-point k-mesh for the density of states): 5.5 min on 16 vCPUs (AMD EPYC)."]}}